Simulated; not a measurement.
{"formula": "CaNi6Ga4", "space_group": "P-6m2", "property": "Bader charges", "method": {"name": "r²SCAN, with Bader's analysis of the density", "program": "our DFT code", "known_error": "In our tests on over 100 crystals, our DFT code's and VASP's mean charges of an element differed by 0.01 e in the median, and by about 0.3 e at most, in perchlorates, where our DFT code's match a calculation with all the electrons."}, "notes": ["Sites are numbered by element in the order of the structure's list, and are given only where an element's atoms differ by 0.05 e or more.", "A Bader charge is not an oxidation state: in a salt it's usually smaller, and in an alloy it also counts how the atoms share the space.", "Our own script averages the atoms' charges, and gives any maximum of the density on a bond between two like atoms of a non-metal or metalloid to those atoms.", "Electrons between the atoms, as in an electride, count as an atom's unless the density has a maximum there."], "values": {"mean_charges_e": {"Ca": 1.38, "Ni": -0.29, "Ga": 0.08}, "charges_of_unlike_sites_e": {"Ga1": 0.23, "Ga2": 0.04}, "mean_basin_volumes_Å3": {"Ca": 12.7, "Ni": 13.5, "Ga": 13.9}}, "structure": {"cell": {"a": 6.785, "c": 3.752}, "sites": [["Ca", "1a", 0, 0, 0], ["Ni", "3j", 0.5339, 0.4661, 0], ["Ni", "3k", 0.2078, 0.7922, 0.5], ["Ga", "1c", "1/3", "2/3", 0], ["Ga", "3k", 0.8011, 0.1989, 0.5]], "relaxed_in": "r²SCAN", "starting_structure": "a calculated one from the Alexandria database"}, "ground_state": {"method": "r²SCAN", "program": "our DFT code", "energy_above_hull_meV_per_atom": 57, "magnetic_order": "none"}, "run_times": {"this_property": ["Our DFT code, r²SCAN single point with Bader charges (11 atoms, 832 k-points): 45 s on 4 vCPUs (AMD EPYC)."]}}